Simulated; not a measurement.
{"step": "SiCl3N(C(CH3)(NCH(CH3)2))(CH(CH3)2)* → SiCl2N(C(CH3)(NCH(CH3)2))(CH(CH3)2)* + Cl*", "face": "CoSi(100)", "about": "Part of a network of reactions for the thermal atomic layer deposition of CoSi on itself. The slab was cut from the crystal at rev-vdW-DF2's lattice (a = 4.419 Å), and is 7.5 Å thick, with its lowest 50% of atoms held and Co and Si outermost. In rev-vdW-DF2 it had the lowest surface energy, by only 1 to 3%, of 29 endings of 6 low-index faces that aren't polar, each in its smallest cell, at chemical potentials midway between those of the film's equilibria with its two neighbouring solids. In rev-vdW-DF2's tests of this slab with Cl, CO and an adatom, a finer k-mesh than the energies' moved an energy of adsorption by up to 0.008 eV (0.5%), a wider cell (where the site was the same) by 0.005 eV (0.3%), and more held layers by 0.01 eV (0.7%), where the percentages are of those energies' mean size. The clean slab has no moment in rev-vdW-DF2, but r²SCAN+rVV10 has a magnetic state that is 20 meV an atom lower, which isn't used.", "method": "Plane-wave PAW DFT in our DFT code. rev-vdW-DF2 made the structures and vibrations, from starts that learned potentials proposed, and r²SCAN+rVV10, optB88-vdW and RPBE are single points on those structures. optB88-vdW is close kin to rev-vdW-DF2, so their agreement shows little, and RPBE has no dispersion, so it binds large fragments too weakly. A star marks what is adsorbed. Each fragment is alone in its cell on a clean face, where a film that grows is crowded and rough. Energies are electronic, with no zero-point energy unless they say so. The slab is Co64Si64, with its lowest 64 atoms held, in a cell of 1.56 nm² by 27.5 Å, with a dipole correction. Its k-mesh is 2×2 shifted for structures and 2×2 shifted for energies, which are extrapolated from a Gaussian smearing of 0.2 eV. Each energy had a search for lower electronic states. rev-vdW-DF2's also tested for a magnet, and the other methods have spin only where it found one. Wavenumbers are with the slab held still, so by the reduced mass the stretch of a bond to one of its atoms is too low, by up to about half where that atom is much the lighter. Reactants and products are each at their lowest found, and apart, from runs that aren't among those timed here. For a metal complex that any cycle doses, a whole silane, H2, O2, O3 and N2O, that is only among the forms in which it lands from the gas. Free molecules and solids were relaxed in rev-vdW-DF2 too, in cells and meshes of their own, and each method has one cutoff for them and the slab. Atoms count as bonded within 1.22 times the sum of their covalent radii plus 0.1 Å, and hollows of different stacking aren't told apart.", "search": "The learned potential PET-MAD began 18 scans and 40 guesses with the bonds half made, and refined the lowest, which it also tried at 24 other places. Another learned potential climbed from 32 copies of the lowest tops. DFT tried 3 of the lowest paths, and a lower one may exist. Moves between sites and conformers are taken to be faster than the step. One calculator jumped between all these structures, which is the likely cause of any warning on its trajectory's energy.", "known_errors": ["Against 15 barriers of small molecules on Ru, Rh, Ir and NiAl, derived from measurements (three are those of functionals that match molecular beams, one of them RPBE), the mean absolute error was 0.41 eV (46% of the mean size) in rev-vdW-DF2, 0.50 (55%) in r²SCAN+rVV10, 0.35 (39%) in optB88-vdW and 0.16 (18%) in RPBE. On average rev-vdW-DF2 put the 7 from the gas 0.56 eV (77%) too low, the 5 splittings on the surface 0.29 eV (31%) too low and the 3 recombinations 0.28 eV (22%) too high. In rev-vdW-DF2, 29 differences between them of over 0.2 eV (0.87 on average) were 58% off, and 86% had the right sign. So rev-vdW-DF2 missed our pass mark (0.2 eV and 25%, with differences under 50% off and 85% right in sign). RPBE met it. Trends between faces are barely tested. No measured case had a halogen, a precursor or a large ligand, or was on Mo or a silicide.", "A random 162 steps were searched again on PET-MAD alone, about three times as hard and from another seed. In rev-vdW-DF2 its top was over 0.1 eV lower (about 14% of a typical barrier) in 24, and that much higher in 11. Only 10 of the lower ones were converged saddles that lead to the products, and those were at most 0.5 eV lower.", "As a test of the program alone, VASP made r²SCAN+rVV10 single points on the same structures for 1099 steps of smaller fragments without spin. Its barriers differed from our DFT code's by a mean 0.004 eV (0.6% of their mean size), and by at most 0.03."], "outcome": "The top is a saddle that was converged on DFT's forces, with a negative curvature along its mode. DFT relaxations from its two sides gave the structures before and after it. Those could stop at 0.05 eV/Å, so either may be a shelf and no true minimum.", "top_above_the_reactants_eV": {"rev-vdW-DF2": 0.49, "r²SCAN+rVV10": 0.59, "optB88-vdW": 0.52, "RPBE": 0.76, "range": "0.27 eV, 46% of their mean size (0.10 eV without RPBE)"}, "top_above_the_free_molecule_eV": {"rev-vdW-DF2": -0.37, "r²SCAN+rVV10": -0.53, "optB88-vdW": -0.55, "RPBE": 1.74, "range": "2.29 eV, 287% of their mean size (0.18 eV without RPBE)", "signs": "differ, but only by RPBE's"}, "reaction_energy_eV": {"rev-vdW-DF2": -1.84, "r²SCAN+rVV10": -1.83, "optB88-vdW": -1.73, "RPBE": -1.14, "range": "0.70 eV, 43% of their mean size (0.11 eV without RPBE)", "signs": "agree"}, "rates": {"about": "By transition-state theory, at kT/h over the highest in free energy of the top and the two sides, with no tunnelling, diffusion or count of equivalent paths. Where two fragments meet, a constant is per site, and is to be multiplied by both coverages. The adsorbate's atoms vibrate harmonically on a rigid slab, with imaginary modes and those under 50 cm⁻¹ raised to that, which understates the entropy of what is loosely bound.", "°C": [200, 300, 400], "forward": {"rev-vdW-DF2_zero_point_change_to_the_top_eV": -0.02, "rev-vdW-DF2_prefactor_over_the_top_at_300_°C_per_s": "4.5e+12", "log10_rate_constant_per_s": {"rev-vdW-DF2": [7.6, 8.5, 9.2], "r²SCAN+rVV10": [6.6, 7.7, 8.4], "optB88-vdW": [7.3, 8.3, 9.0], "RPBE": [4.7, 6.2, 7.2], "range": [2.9, 2.3, 2.0], "range_without_RPBE": [1.0, 0.8, 0.8]}}, "backward": {"rev-vdW-DF2_zero_point_change_to_the_top_eV": -0.06, "rev-vdW-DF2_prefactor_over_the_top_at_300_°C_per_s": "5.5e+13", "log10_rate_constant_per_s": {"rev-vdW-DF2": [-10.5, -6.2, -3.2], "r²SCAN+rVV10": [-11.5, -7.0, -3.9], "optB88-vdW": [-9.6, -5.5, -2.6], "RPBE": [-5.9, -2.5, 0.0], "range": [5.6, 4.5, 3.9], "range_without_RPBE": [1.9, 1.5, 1.3]}}, "from_the_gas": {"about": "Of an ideal gas that is trapped at every collision, and then either leaves or takes this step, on 15 sites a nm².", "collisions_per_site_and_s_at_10_Pa": [4900.0, 4400.0, 4100.0], "log10_chance_per_collision": {"rev-vdW-DF2": [-2.0, -2.6, -3.0], "r²SCAN+rVV10": [-0.5, -1.3, -1.8], "optB88-vdW": [-0.4, -1.2, -1.8], "RPBE": [-24.5, -21.2, -18.8], "range": [24.1, 20.0, 17.0], "range_without_RPBE": [1.6, 1.4, 1.2]}}}, "in_rev-vdW-DF2": {"apart": {"SiCl3N(C(CH3)(NCH(CH3)2))(CH(CH3)2)*": "Cl to 1 Co", "SiCl2N(C(CH3)(NCH(CH3)2))(CH(CH3)2)*": "N to 1 Co; N to 1 Si; Si to 1 Co and 1 Si", "Cl*": "Cl to 1 Co and 1 Si"}, "along_the_path": {"before": {"eV_against_the_top_on_the_structures_mesh": -0.37, "parting_Si28–Cl31_Å": 2.04, "bonded": "Cl to 1 Co"}, "top": {"eV_against_the_top_on_the_structures_mesh": 0.0, "parting_Si28–Cl31_Å": 2.19, "bonded": "Cl to 1 Co (×2)"}, "after": {"eV_against_the_top_on_the_structures_mesh": -0.64, "parting_Si28–Cl31_Å": 3.43, "bonded": "Si to 1 Si; Cl to 1 Co (×2)"}}, "at_the_top": {"bonds_to_the_slab_Å": {"Cl29–Co(s)": [2.37], "Cl31–Co(s)": [2.38]}, "own_bonds_Å": {"C1–C5": 1.5, "C5–N6": 1.28, "N6–C7": 1.46, "C7–C9": 1.53, "C7–C13": 1.53, "C5–N17": 1.41, "N17–C18": 1.51, "C18–C20": 1.53, "C18–C24": 1.53, "N17–Si28": 1.75, "Si28–Cl29": 2.17, "Si28–Cl30": 2.09, "Si28–Cl31": 2.19}, "bader_charge_e": -0.21, "bader_charges_e": {"C1": -0.02, "C5": 1.03, "N6": -1.12, "C7": 0.36, "C9": 0.03, "C13": 0.02, "N17": -1.44, "C18": 0.32, "C20": 0.03, "C24": 0.01, "Si28": 2.58, "Cl29": -0.68, "Cl30": -0.72, "Cl31": -0.66}, "work_function_eV": {"clean": 4.79, "with_it": 4.47}, "d_band_centre_of_the_bonded_atoms_when_clean_eV": -1.05, "largest_move_of_a_slab_atom_Å": 0.1, "wavenumbers_cm-1": "116i 17 37 43 52 56 72 86 88 109 116 130 143 150 154 170 178 191 211 217 221 229 240 249 255 292 327 348 402 409 431 442 451 472 498 514 550 687 797 834 888 899 908 919 926 928 974 998 1032 1094 1102 1106 1130 1152 1168 1229 1269 1283 1300 1316 1343 1346 1352 1363 1375 1405 1418 1421 1423 1425 1431 1432 1444 1453 1458 1607 2717 2777 2926 2941 2944 2954 2960 2979 2995 2998 3005 3007 3019 3019 3050 3056 3067", "structure_Å": "C1 0.00 0.00 2.97; H2 0.48 0.40 2.07; H3 0.66 0.21 3.83; H4 -0.06 -1.09 2.85; C5 -1.36 0.61 3.19; N6 -2.45 -0.04 3.40; C7 -2.47 -1.50 3.44; H8 -1.87 -1.92 2.60; C9 -1.92 -2.04 4.77; H10 -0.87 -1.75 4.92; H11 -1.99 -3.13 4.80; H12 -2.50 -1.63 5.61; C13 -3.91 -1.96 3.24; H14 -4.54 -1.62 4.08; H15 -3.97 -3.06 3.19; H16 -4.33 -1.56 2.31; N17 -1.42 2.02 3.23; C18 -2.67 2.67 3.73; H19 -2.45 3.75 3.71; C20 -2.96 2.32 5.20; H21 -3.76 2.98 5.57; H22 -2.07 2.48 5.82; H23 -3.29 1.28 5.29; C24 -3.90 2.46 2.84; H25 -4.32 1.46 2.96; H26 -4.67 3.22 3.08; H27 -3.61 2.63 1.77; Si28 -0.10 3.15 2.96; Cl29 -0.79 5.12 2.35; Cl30 0.48 3.72 4.89; Cl31 1.91 2.55 2.34; Co(s) -1.19 5.12 0.02; Co(s) 1.96 1.99 0.03"}}, "notes": ["SiCl3N(C(CH3)(NCH(CH3)2))(CH(CH3)2)* is taken as it lands from the gas, with no full bond from its Si to the slab. A form with one may be much lower, and may be the one in which it lands on another face.", "Whatever has over nine atoms other than H is in a wider cell than the rest. Each energy is taken against its own cell's clean slab.", "In RPBE the reactant lies above the free molecule at this structure, so that method's rates here mean little."], "run_times": ["a search for a fragment's poses with the learned potential PET-MAD (159 atoms): 1,460 s on 16 vCPUs (AMD EPYC).", "a search for a step's saddles with the learned potential PET-MAD (159 atoms): 3,529 s on 16 vCPUs (Intel Xeon).", "rev-vdW-DF2 search for a saddle and its ends in our DFT code, with the learned potential PET-MAD choosing the steps, 2 runs (159 atoms): 2,172 to 4,805 s each on 16 vCPUs (Intel Xeon).", "rev-vdW-DF2 relaxation of a slab in our DFT code (128 atoms): 64 s on 16 vCPUs (AMD EPYC).", "rev-vdW-DF2 single point on a slab in our DFT code, with a search for lower electronic states, 3 runs (128 to 159 atoms): 39 to 3,651 s each on 16 vCPUs (AMD EPYC, Intel Xeon).", "r²SCAN+rVV10 single point on a slab in our DFT code, with a search for lower electronic states, 2 runs (128 to 159 atoms): 226 to 313 s each on 16 vCPUs (AMD EPYC).", "optB88-vdW single point on a slab in our DFT code, with a search for lower electronic states, 2 runs (128 to 159 atoms): 64 to 101 s each on 16 vCPUs (AMD EPYC, Intel Xeon).", "RPBE single point on a slab in our DFT code, with a search for lower electronic states, 2 runs (128 to 159 atoms): 42 to 147 s each on 16 vCPUs (AMD EPYC, Intel Xeon).", "searches for saddles and their ends with a learned potential, and not DFT (159 atoms): 27 s on one shared H100.", "rev-vdW-DF2 force constants of an adsorbate by finite differences in our DFT code, 6 runs (159 atoms): 882 to 1,342 s each on 16 vCPUs (AMD EPYC)."]}